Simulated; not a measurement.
{"formula": "NiPtGe2", "space_group": "P2_1/m", "property": "relaxed structure and formation energy", "method": {"name": "r²SCAN", "program": "our DFT code", "known_error": "On alloys and other crystals with few anions or none in our tests, it missed measured formation enthalpies by 0.05 eV per atom and volumes by 1.5% on average. Its competing phases and elements may have used any of our builds. Put on one zero, their energies agreed within 0.13 meV per atom in nine of ten, but about one magnetic run in fifty ended in another state."}, "notes": ["A learned potential took the relaxation's first steps, and DFT finished it. No distortion of lower symmetry was looked for, except any that an order of spins or orbitals brings, so the crystal may be unstable against one.", "The values with spin–orbit coupling rest on a further run, with no atom moved. All the others leave it out. In our tests on six compounds, our DFT code and VASP differed by 0.01 eV per atom on average in the coupling's effect on the formation energy.", "The hull is built from a list of measured and predicted phases of these elements, in the same method. Most of those were relaxed by a learned potential and then loosely by DFT, which in a few left the potential's cell as it was.", "In our tests the cohesive energies of 22 transition metals missed by 0.4 eV per atom on average, and a compound carries its elements' errors in proportion.", "The states at the Fermi level are averaged over about 0.1 eV.", "A label such as Ge1 counts that element's sites, in the structure's order.", "The formation energy is relative to ferromagnetic fcc Ni, fcc Pt and diamond Ge.", "Our list of phases has no other structure of this formula, so none was compared."], "values": {"formation_energy_eV_per_atom": -0.378, "energy_above_hull_meV_per_atom": 0, "cohesive_energy_eV_per_atom": 4.9, "band_gap_eV": 0.0, "states_at_fermi_level_per_eV_per_atom": 0.38, "unenhanced_sommerfeld_coefficient_mJ_per_K2_per_mol_of_atoms": 0.89, "density_g_per_cm3": 11.11, "volume_Å3_per_atom": 14.9, "magnetic_order": "none", "formation_energy_with_spin_orbit_eV_per_atom": -0.364, "band_gap_with_spin_orbit_eV": 0.0, "states_at_fermi_level_with_spin_orbit_per_eV_per_atom": 0.38, "dimensions_of_bonding": 3, "is_polar": false, "nearest_neighbours_Å": {"Ni–Ge": 2.33, "Pt–Ge": 2.49}, "neighbours": {"Ni": "6 Ge at 2.33 to 2.55 Å, 2 Pt at 2.78 and 2.82 Å and 2 Ni at 2.99 Å", "Pt": "6 Ge at 2.49 to 2.62 Å, 2 Ni at 2.78 and 2.82 Å and 2 Pt at 3.02 Å", "Ge1": "3 Ni (2 at 2.43 and 1 at 2.55 Å), 3 Pt (1 at 2.49 and 2 at 2.62 Å) and 2 Ge at 2.82 Å", "Ge2": "3 Ni (1 at 2.33 and 2 at 2.48 Å) and 3 Pt (2 at 2.51 and 1 at 2.59 Å)"}, "lowest_mixture_of_other_formulas": [{"formula": "NiGe", "space_group": "Pnma", "share_of_atoms": 0.5, "formation_energy_eV_per_atom": -0.263, "structure_is_from": "the Materials Project"}, {"formula": "PtGe", "space_group": "Pnma", "share_of_atoms": 0.5, "formation_energy_eV_per_atom": -0.471, "structure_is_from": "the Materials Project"}], "energy_above_that_mixture_meV_per_atom": -11}, "structure": {"cell": {"a": 5.458, "b": 3.604, "c": 6.061, "beta": 90.06}, "sites": [["Ni", "2e", 0.0036, 0.25, 0.3036], ["Pt", "2e", 0.4998, 0.25, 0.1997], ["Ge", "2e", 0.1734, 0.25, 0.9118], ["Ge", "2e", 0.7105, 0.25, 0.583]], "relaxed_in": "r²SCAN", "before_relaxation": {"source": "a calculated one from the Open Quantum Materials Database", "space_group": "P2_1/m", "cell": {"a": 5.575, "b": 3.559, "c": 6.144, "beta": 90.16}, "sites": [["Ni", "2e", 0.0043, 0.25, 0.3072], ["Pt", "2e", 0.5, 0.25, 0.1976], ["Ge", "2e", 0.1727, 0.25, 0.9134], ["Ge", "2e", 0.7083, 0.25, 0.5801]]}}, "notes_on_the_results": {"notes": ["The relaxed crystal is itself among the listed phases, one from OQMD.", "No lower state came from starting with parallel or opposed spins."]}, "run_times": {"relaxation_and_ground_state": ["The learned potential PET-OMat, first guess at the structure, which DFT may not use (8 atoms): 9 s on 4 vCPUs (AMD EPYC).", "Our DFT code, r²SCAN single point, 8 runs (8 atoms): from 9 s (294 k-points, light settings) to 29 s (280 k-points, spin-polarised, light settings) on 4 vCPUs (AMD EPYC), summing to 2.1 min.", "Our DFT code, r²SCAN single point, 5 runs: from 7 s (8 atoms, 720 k-points) to 23 s (16 atoms, 147 k-points, spin-polarised, light settings) on 16 vCPUs (AMD EPYC), summing to 80 s.", "Our DFT code, r²SCAN relaxation, 2 runs (8 atoms): 15 s (300 k-points, 7 steps) and 16 s (720 k-points, 4 steps) on 16 vCPUs (AMD EPYC).", "Our DFT code, r²SCAN single point with band energies (8 atoms, 400 k-points, bands at 486 k-points): 15 s on 16 vCPUs (AMD EPYC).", "Our DFT code, r²SCAN single point with density of states (8 atoms, 160 k-points, 1,280-point k-mesh for the density of states): 16 s on 16 vCPUs (AMD EPYC).", "Our DFT code, r²SCAN+SOC single point with density of states (8 atoms, 160 k-points, 1,280-point k-mesh for the density of states): 31 s on 16 vCPUs (AMD EPYC).", "Together these used 55 vCPU-minutes."]}}